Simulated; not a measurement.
{"formula": "Pd2AgB", "space_group": "R3m", "property": "Bader charges", "method": {"name": "r²SCAN, with Bader's analysis of the density", "program": "our DFT code", "known_error": "In our tests on over 100 crystals, our DFT code's and VASP's mean charges of an element differed by 0.01 e in the median, and by about 0.3 e at most, in perchlorates, where our DFT code's match a calculation with all the electrons."}, "notes": ["A Bader charge is not an oxidation state: in a salt it's usually smaller, and in an alloy it also counts how the atoms share the space.", "Our own script averages the atoms' charges, and gives any maximum of the density on a bond between two like atoms of a non-metal or metalloid to those atoms.", "Electrons between the atoms, as in an electride, count as an atom's unless the density has a maximum there."], "structure": {"cell": {"a": 3.102, "c": 20.273}, "sites": [["Pd", "3a", 0, 0, 0], ["Pd", "3a", 0, 0, 0.2214], ["Ag", "3a", 0, 0, 0.4443], ["B", "3a", 0, 0, 0.6109]], "relaxed_in": "r²SCAN", "starting_structure": "a calculated one from the Alexandria database"}, "values": {"mean_charges_e": {"Pd": -0.15, "Ag": 0.02, "B": 0.27}, "mean_basin_volumes_Å3": {"Pd": 15.8, "Ag": 18.3, "B": 6.4}}, "ground_state": {"method": "r²SCAN", "program": "our DFT code", "energy_above_hull_meV_per_atom": 64, "magnetic_order": "none"}, "run_times": {"this_property": ["Our DFT code, r²SCAN single point with Bader charges (4 atoms, 4,624 k-points): 34 s on 4 vCPUs (AMD EPYC)."]}}